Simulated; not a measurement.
{"formula": "KPrS2", "space_group": "R-3m", "property": "surface energy and band edges", "of": {"face": "(0 0 0 1)", "termination": "half a plane of K, with S at 2.10 Å beneath it as cut"}, "method": {"name": "r²SCAN+rVV10 on a slab, with HSE06 for the band edges that are marked so", "program": "our DFT code", "known_error": "In our tests on ten faces, ionisation energies were on average 0.4 eV off in HSE06 and 0.8 in r²SCAN, and up to 1.1 and 1.7 too low (MgO), and seven faces' affinities 0.3 and 0.4 eV off on average, and up to 0.9 and 1.2; the surface energy is untested."}, "notes": ["The cut leaves half of one plane on each side, and a face that ends in a whole plane can have very different values.", "The cut breaks 19.6 K–S (3.21 Å) bonds per nm², for the two new faces together.", "The band edges leave out the 4f levels of Pr, which may really lie in the gap and set the ionisation energy or the affinity.", "The slab is bare and stoichiometric. A learned potential (PET-OMat) chose its cut and starting positions, from which r²SCAN+rVV10 relaxed it, with its middle held. A reconstruction may have been missed.", "The remaining notes are on the crystal's structure and ground state.", "Pr is calculated as trivalent, with its 4f electrons held in the core, so their moment and levels are left out. Its PAW file is pslibrary's, regenerated with an added f projector that was set by agreement with VASP.", "The gap in r²SCAN+rVV10 is usually too narrow, but the 4f levels that are left out, above all Pr's and Tb's, can really lie inside a wide gap, and make the real one narrower still."], "caution": "The crystal's structure or ground state is in some doubt; see the notes after the results.", "structure": {"cell": {"a": 4.206, "c": 21.872}, "sites": [["K", "3a", 0, 0, 0], ["Pr", "3b", 0, 0, 0.5], ["S", "6c", 0, 0, 0.2375]], "relaxed_in": "r²SCAN+rVV10", "starting_structure": "a measured one from the Crystallography Open Database", "slab": {"atoms": 24, "thickness_A": 21.9, "surface_cell": {"a": 4.21, "b": 7.29, "gamma": 90.0}}}, "values": {"surface_energy_J_per_m2": 0.62, "ionisation_energy_eV": 2.57, "electron_affinity_eV": 0.04, "ionisation_energy_hse06_eV": 2.92, "electron_affinity_hse06_eV": -0.2, "tensile_surface_stress_averaged_over_directions_N_per_m": -0.3, "outer_atoms_move_out_from_slab_middle_A": {"K": -0.32}}, "ground_state": {"method": "r²SCAN+rVV10", "program": "our DFT code", "energy_above_hull_meV_per_atom": 0, "magnetic_order_without_4f_moments": "none"}, "notes_on_the_results": {"notes": ["The remaining notes are on the crystal's structure and ground state.", "Learned potentials relaxed some other structures of this formula and put them higher, and DFT didn't calculate them, so one may still be lower."]}, "run_times": {"this_property": ["The learned potential PET-OMat, first guess at the structure, which DFT may not use (4 atoms): 8 s on 4 vCPUs (AMD EPYC).", "The learned potential PET-OMat, screening and relaxations of candidate slabs, 3 runs (at most 128 atoms): from 32 s (1 face) to 2.4 min (13 faces) on 16 vCPUs, summing to 3.5 min.", "Our DFT code, r²SCAN+rVV10 relaxation in a fixed cell, 6 runs (cell with vacuum): from 11 s (20 atoms, 8 k-points, 4 steps) to 28 s (32 atoms, 6 k-points, 5 steps) on 16 vCPUs (AMD EPYC), summing to 1.9 min.", "Our DFT code, r²SCAN+rVV10 single point, 7 runs: from 8 s (4 atoms, 120 k-points) to 25 s (20 atoms, 15 k-points, cell with vacuum) on 4 vCPUs (AMD EPYC), summing to 1.7 min.", "Our DFT code, r²SCAN+rVV10 single point, 5 runs (cell with vacuum): from 10 s (32 atoms, 4 k-points) to 22 s (48 atoms, 9 k-points) on 16 vCPUs (AMD EPYC), summing to 71 s.", "Our DFT code, r²SCAN+rVV10 single point with band energies, 3 runs (cell with vacuum): from 16 s (24 atoms, 15 k-points, bands at 26 k-points) to 47 s (48 atoms, 9 k-points, bands at 20 k-points) on 16 vCPUs (AMD EPYC), summing to 93 s.", "Our DFT code, r²SCAN+rVV10 single point with band energies, 2 runs (4 atoms, bands at 1 k-point): 5 s (108 k-points) and 6 s (64 k-points) on 4 vCPUs (AMD EPYC).", "Our DFT code, HSE06 single point, 4 runs: from 14 s (4 atoms, 108 k-points) to 9.3 min (32 atoms, 4 k-points, cell with vacuum) on 16 vCPUs (AMD EPYC), summing to 13 min.", "Together these used 5.9 vCPU-hours.", "These runs were for 3 cuts of its faces together."]}}